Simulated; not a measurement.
{"formula": "K4Nb6O17", "space_group": "Pna2_1", "property": "a calculation that gave no result", "of": "relaxed structure and ground state", "method": {"name": "BEEF-vdW", "program": "VASP 6.6.1", "in_general": "The crystal is relaxed with density functional theory in VASP, a plane-wave PAW code, using BEEF-vdW, a nonlocal van der Waals functional that was trained on molecules, solids and surfaces, with spin. DFT starts from a learned potential's guess (PET-MAD or PET-OMat) where that lies near the starting structure, and from the starting structure too where the guess goes far. A few collinear magnetic orders are tried wherever a moment survives, and the relaxation keeps the starting symmetry unless such an order lowers it. All this is at 0 K, for perfectly ordered crystals, without zero-point energy, spin–orbit coupling or a Hubbard U. VASP gives the energies, forces and stresses, and our own optimiser moves the atoms and the cell, with the stress corrected for the finite cutoff."}, "notes": ["Its times may leave out other runs that it had begun."], "structure": {"relaxed_in": null, "starting_structure": "a measured one from the Crystallography Open Database", "before_relaxation": {"space_group": "Pna2_1", "cell": {"a": 33.21, "b": 6.46, "c": 7.83}, "sites": [["K", "4a", 0.0214, 0.2052, 0], ["K", "4a", 0.0819, 0.6661, 0.0043], ["K", "4a", 0.2177, 0.3547, 0.0033], ["K", "4a", 0.2209, 0.3489, 0.5058], ["Nb", "4a", 0.0499, 0.3198, 0.4928], ["Nb", "4a", 0.0954, 0.8631, 0.4925], ["Nb", "4a", 0.1252, 0.2442, 0.7553], ["Nb", "4a", 0.1272, 0.2325, 0.2395], ["Nb", "4a", 0.1741, 0.7941, 0.2464], ["Nb", "4a", 0.1741, 0.7983, 0.7542], ["O", "4a", 0.004, 0.6252, 0.9784], ["O", "4a", 0.0426, 0.017, 0.5188], ["O", "4a", 0.0683, 0.29, 0.24], ["O", "4a", 0.068, 0.3289, 0.7314], ["O", "4a", 0.0737, 0.6126, 0.4762], ["O", "4a", 0.1026, 0.9271, 0.2657], ["O", "4a", 0.1099, 0.9082, 0.7353], ["O", "4a", 0.1169, 0.2186, 0.9975], ["O", "4a", 0.1209, 0.1888, 0.4943], ["O", "4a", 0.1445, 0.5024, 0.7411], ["O", "4a", 0.1536, 0.4838, 0.2353], ["O", "4a", 0.1561, 0.777, 0.5152], ["O", "4a", 0.1676, 0.7673, 0.0042], ["O", "4a", 0.1783, 0.0952, 0.7489], ["O", "4a", 0.1902, 0.0843, 0.2451], ["O", "4a", 0.2219, 0.7217, 0.7111], ["O", "4a", 0.2279, 0.7214, 0.268]]}}, "notes_on_the_results": {"notes": ["It was stopped before it finished."]}, "run_times": {"this_calculation": ["The learned potential PET-MAD, first guess at the structure, which DFT may not use (108 atoms): 39 s on 4 vCPUs (AMD EPYC).", "VASP, BEEF-vdW single point, 2 runs (108 atoms, 9 k-points, spin-polarised, light settings): 64 to 98 min each on 32 vCPUs (Intel Xeon).", "The learned potential PET-OMat, finite-difference Hessian to precondition DFT's relaxation, 2 runs (108 atoms): 39 to 53 s each on 4 vCPUs.", "VASP, BEEF-vdW relaxation, unfinished, 2 runs (108 atoms): 10 h (9 k-points) and 10 h (6 k-points) on 32 vCPUs.", "Together these used 726 vCPU-hours."]}}